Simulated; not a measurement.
{"subject": "Segregation of F as an interstitial to the metastable form of the coincidence interface of RuAl(110) with O-terminated α-quartz SiO2(0001)", "series": ["Guests as interstitials at the metastable form of the coincidence interface of RuAl(110) with O-terminated α-quartz SiO2(0001), in which the guest changes", "F as an interstitial at the interfaces of RuAl (CsCl type), in which the other material or the faces that meet changes"], "method": "Plane-wave PAW r²SCAN, at a cutoff of 570 eV, with no spin–orbit coupling, zero-point energy or entropy. The periodic cell has 234 sites and one guest for every 1.26 nm² of the interface, 8.4 Å from its images. Its size is fixed, and its second interface, whose atoms are held, is 13.8 Å away across the RuAl. The learned potential PET-MAD proposed forms at the interface from 66 starts. r²SCAN relaxed 6 of those forms, mostly the likeliest to be lowest. The perfect crystal, in a cell of 128 sites, was searched likewise. The potential also started the guest on the host's sites, with that atom pushed into a hole or onto the face, and in further holes. Forms that DFT found lower from those are included. Throughout, the perfect crystal included, the guest is an added atom. It may prefer another sort of site, which isn't compared here. A guest beside a vacancy wasn't tried, and a large one may lie lower there. Nor was it tried on the sites of the SiO2 or inside that, where it may lie lower. Relaxations ran to 0.015 eV/Å, looser than the program's default, on 3 k-points with a Gaussian smearing of 0.25 eV. Each energy is a single point on 19 k-points, at a smearing of 0.15 eV, with a search for lower electronic states, extrapolated to no smearing. In those the program solves a few k-points and interpolates to the rest, which isn't its default, and the search's trials take a coarser mesh. The other cells' meshes are about as dense. The other methods are such single points on r²SCAN's lowest structures, scaled to their own volume of RuAl: PBEsol (510 eV, lengths × 0.9975) and RPBE (510 eV, lengths × 1.0131). Neighbours are an element's atoms up to 1.25 times as far as its nearest. A segregation energy is a form's energy less that of the guest's lowest form in the perfect crystal, so a negative one means that the interface binds it. Whether the guest would dissolve or precipitate isn't tested.", "known_errors": "In our tests on 6 cases at interfaces, twice the area moved the lowest segregation energy by 0.04 eV on average (8% of the mean size, and at most 0.11 eV), and the change in the work of separation by 0.07 eV on average (8% of the mean size, and at most 0.18 eV). Harder searches on other potentials found a form over 0.05 eV lower, in the bulk or at the interface, in none of 20 random cases, and on the faces in 4 of 20. None of those tests had a compound wire or SiO2. An added guest in a conducting compound has many forms. ", "lab_check": "Too few measurements could be compared to pass or fail our segregation energies at interfaces. Against the only one, a loosely measured enthalpy at Al's interface with Al₂O₃, r²SCAN bound the guest too weakly, by 57% of the measured size.", "clean_interface": {"method": "r²SCAN", "surface_cells_of_wire_and_partner": [10, 6], "angle_between_their_shortest_lattice_vectors_deg": 0.0, "wire_strain_percent": 0, "partner_principal_strains_percent": [1.1, -1.0], "wire_thickness_A": 13.8, "partner_thickness_A": 10.8, "wire_atoms_in_a_full_layer": 20, "wire_atoms_added_at_the_interface": 12, "wires_outer_layers": [{"atoms": 12, "spacing_from_the_partners_first_layer_A": 1.1}], "pairs_across_the_interface": {"Al-O": {"shortest_A": 1.73, "within_2.24_A": {"pairs_per_nm2": 11.9, "mean_A": 1.87}}, "Al-Si": {"shortest_A": 2.62, "within_2.78_A": {"pairs_per_nm2": 0.8, "mean_A": 2.62}}, "Ru-O": {"shortest_A": 2.02, "within_2.54_A": {"pairs_per_nm2": 5.6, "mean_A": 2.19}}, "Ru-Si": {"shortest_A": 2.67, "within_3.08_A": {"pairs_per_nm2": 1.6, "mean_A": 2.83}}}, "work_of_separation_J_m2": 5.75, "parted_face": "The faces keep the interface's own arrangement or number of atoms, so they aren't both perfect.", "work_of_adhesion_against_a_perfect_face_J_m2": 5.1, "work_of_parting_one_layer_within_the_wire_J_m2": 2.83, "bonds_that_the_partners_bare_face_formed_A": {"O-O": [1.45, 1.61, 1.61, 1.62, 1.62]}, "partner": "Every layer of it has distorted, by 0.16 to 1.11 Å.", "doubts": ["Some of these results are doubtful; see the notes after them."], "found_by": "learned potentials' searches over translations and the number of the wire's formula units, with the lowest forms relaxed in r²SCAN. The orientation and termination were chosen, and the interface was kept sharp.", "antisites": "The clean interface already has Ru on sites of the crystal's Al (0.5 to 2.6 Å from the plane). Sites here are named by their atoms in the clean cell. So a guest or vacancy in such an atom's place is really on the other sublattice, and its binding includes that antisite's removal, while the other element in its place restores the crystal's order.", "notes_on_the_results": {"doubts": ["It has an electronic state 0.21 eV a cell below the one in which it was relaxed."]}}, "doubts": ["Some of these results are doubtful; see the notes after them."], "in_the_perfect_crystal": [{"form": "interstitial", "r²SCAN": {"nearest_site_of_the_clean_cell_A": 1.64, "guest_to_neighbours_A": {"Al": [1.89, 1.89], "Ru": [2.11, 2.12]}, "guest_Voronoi_volume_A3": 10.1, "largest_move_of_the_host_A": 0.47, "guest_Bader_charge_e": -0.96}}], "at_the_interface": [{"form": "interstitial, 0.2 Å from the plane, towards the SiO2", "such_places_per_nm2": 0.79, "r²SCAN": {"nearest_site_of_the_clean_cell_A": 1.94, "guest_to_neighbours_A": {"Al": [1.77, 1.96]}, "guest_Voronoi_volume_A3": 14.5, "largest_move_of_the_host_A": 0.29, "guest_Bader_charge_e": -0.94, "segregation_energy_eV": -5.26}}, {"form": "interstitial, 0.1 Å from the plane", "such_places_per_nm2": 0.79, "r²SCAN": {"nearest_site_of_the_clean_cell_A": 2.34, "guest_to_neighbours_A": {"Al": [1.8]}, "guest_Voronoi_volume_A3": 14.7, "largest_move_of_the_host_A": 0.97, "guest_Bader_charge_e": -0.91, "segregation_energy_eV": -4.87}}, {"form": "interstitial, 0.4 Å from the plane", "such_places_per_nm2": 0.79, "r²SCAN": {"nearest_site_of_the_clean_cell_A": 1.79, "guest_to_neighbours_A": {"Al": [1.76], "Ru": [2.23]}, "guest_Voronoi_volume_A3": 17.0, "largest_move_of_the_host_A": 0.34, "guest_Bader_charge_e": -0.86, "segregation_energy_eV": -4.85}}, {"form": "interstitial, 0.4 Å from the plane, towards the SiO2", "such_places_per_nm2": 0.79, "r²SCAN": {"nearest_site_of_the_clean_cell_A": 1.44, "guest_to_neighbours_A": {"Al": [1.72], "Ru": [2.37, 2.55]}, "guest_Voronoi_volume_A3": 13.7, "largest_move_of_the_host_A": 0.46, "guest_Bader_charge_e": -0.89, "segregation_energy_eV": -4.68}}], "lowest_form": {"segregation_energy_eV": {"r²SCAN": -5.26, "PBEsol": -5.21, "RPBE": -5.07}, "agreement": "The methods agree on the sign. In r²SCAN, PBEsol and RPBE the interface binds the guest. They span 0.19 eV, or 4% of the largest."}, "cohesion": {"method": "The cell is parted between its two materials by 13 Å of vacuum, with a dipole correction, and relaxed. The change in the work of separation is the guest's energy on the faces less that in its lowest form at the interface (Rice and Wang's measure), so a positive one strengthens it and a negative one embrittles it. This is ideal brittle parting, with no plasticity, and it matters only as far as the guest gathers there. r²SCAN relaxed 6 of the potential's forms on the faces. The two materials stay joined at the cell's second interface.", "lab_check": "This sort missed its lab check, of the sign of a guest's effect on adhesion. With the guest in the lowest form that counted on either face, r²SCAN (in some cases r²SCAN+rVV10) had the right sign in 12 of 13 cases where it lowers a measured adhesion, and in 6 of 11 where it raises one (3 of 11 before we found values on oxides' faces unsound, and stopped counting them). With the guest kept on the wire's face those were 9 of 13 and 9 of 11. Most of the measurements are loose, and a bare face can be far more reactive than a real one.", "doubts": ["The bare oxygen-rich face is far more reactive than a real one, and the lowest way of pairing its oxygens wasn't searched for.", "Some of these results are doubtful; see the notes after them."], "with_the_guest_on_the_face_of_the_wire": {"form": "added, 1.6 Å beyond the outermost plane of the face of RuAl", "r²SCAN": {"guest_to_neighbours_A": {"Al": [1.66]}, "largest_move_of_the_host_A": 0.09, "guest_Bader_charge_e": -0.91, "change_in_work_function_eV": 0.33, "segregation_energy_eV": -6.11}, "change_in_work_of_separation_eV_per_guest": {"r²SCAN": -0.85, "PBEsol": -0.88, "RPBE": -1.09}, "at_this_coverage": {"r²SCAN": {"J_m2": -0.11, "percent_of_the_clean_work": -1.9}}, "agreement": "The methods agree on the sign. In r²SCAN, PBEsol and RPBE it lowers the work of this parting, which may not be the easiest. They span 0.24 eV, or 22% of the largest."}, "with_the_guest_on_the_face_of_the_other_material": "No value is given. That parting may be the easier one.", "notes_on_the_results": {"doubts": ["Relaxed again without the guest, the host of the form on the RuAl ends in another form, 0.18 eV below the clean parted cell in r²SCAN. The guest's energies there count from that host. If it takes that form only once the guest has gone, they're too high by as much.", "In r²SCAN, PBEsol and RPBE, on the faces, the cell without the guest is magnetic, and the guest can change its moments.", "The clean RuAl parts more easily within itself, so this isn't where the joint would break, and its own atoms may also gain by staying on the other face.", "So its faces are metastable, and the value of a guest that disturbs them is unsure by up to about 2.1 eV."]}}, "structure": {"about": "The lowest form at the interface, relaxed in r²SCAN, in Å, from the guest outwards. The interface is normal to z.", "cell": [[0.0, 8.436, 0.0], [-14.914, 0.0, 0.0], [-0.378, -0.368, 24.604]], "atoms": "F 0.00 0.00 0.00; Al 1.23 1.14 -0.57; Al -1.86 0.18 -0.57; O -1.98 1.55 0.50; O 1.17 -0.93 2.12; O 0.43 2.66 0.19; O -2.37 -1.25 0.35; Si -0.81 2.29 1.29; O -0.06 1.40 2.42; Ru -0.60 0.35 -2.81; O 2.73 0.98 0.61; Si 1.92 -2.14 1.37; Si 0.58 0.13 3.17; O 0.89 -3.08 0.60; Al 0.83 -1.88 -2.82; Ru 2.19 0.31 -2.73; O 3.17 -1.76 0.29; Al 3.61 -0.17 -0.65; Al -2.10 -1.72 -2.88; Al 0.83 2.52 -2.95; Si -3.22 -1.95 1.53; O -0.54 -0.48 4.16; Al -2.21 2.38 -2.74; Al 0.75 -4.15 -0.76; O -1.42 3.59 2.00; O -2.29 -2.51 2.72; Si 3.55 2.12 1.50; O 1.80 0.63 4.10; Ru -3.66 0.28 -2.67; Ru -4.25 -1.55 -0.94; O 2.63 2.86 2.60; O 2.71 -2.94 2.53; O -4.24 -0.87 2.20; Ru -0.79 -3.91 -2.78; Al 0.82 0.33 -5.00; Al 3.77 -1.77 -2.95; O -3.04 0.43 4.15; O -4.07 -3.11 0.79; O 3.98 3.29 0.47; Al 3.73 2.33 -2.77; Ru -0.64 -1.79 -4.94; Ru 2.42 -3.91 -2.66; Al 4.04 -3.50 -0.36; Al -2.14 0.32 -4.91; Si -1.85 -0.18 5.05; Al -5.22 1.06 -0.78; Si -1.78 -3.94 3.27; O 4.77 1.39 2.30; O -4.78 2.74 0.31; Ru -0.71 2.43 -4.93; O -0.43 -3.70 4.11; Si -4.42 0.23 3.36; Ru 2.29 -1.80 -4.94; O -4.85 1.66 2.74; O 5.28 -1.17 2.38; Ru 5.26 0.30 -2.68; Si 2.85 0.09 5.19; Ru -3.52 -3.85 -2.84; Ru 2.33 2.43 -4.93; Ru 5.47 2.29 -0.78; Al -4.46 -4.20 -0.59; Si 2.98 -4.23 3.42; Si 5.29 0.17 3.26; Al 3.79 0.31 -4.92; O 4.30 -0.07 4.51; Al -5.12 -1.81 -3.12; Al 0.82 -3.91 -4.88; Si -5.75 2.19 1.51; O -2.30 -1.57 5.72; Ru -5.12 2.51 -2.83; O 2.34 -1.32 5.80; O 5.53 -3.15 0.64; O 0.14 2.78 5.77; Ru -3.60 -1.78 -5.00; O -2.93 3.85 4.22; O -6.37 0.99 0.63; O -1.57 0.87 6.25; Ru -3.62 2.43 -4.90; Al -2.14 -3.89 -5.04; O 2.09 -4.25 4.75; Si 0.57 -4.19 5.27; Ru 6.78 0.32 -0.68; Si 6.32 -2.11 1.59; Ru -6.54 -1.85 -0.89; O -5.61 -0.26 4.33; Ru 5.20 -3.96 -2.75; Ru -0.67 0.32 -7.06; Al -5.11 0.31 -4.94; O 2.95 1.16 6.39; Ru -6.66 0.26 -2.79; O 0.54 -3.15 6.50; Si -0.80 2.12 6.89; O 4.54 -4.16 3.84; Al 0.83 -1.79 -7.05; O 7.23 -1.17 0.63; Al 3.78 -3.90 -5.00; Ru 2.33 0.32 -7.05; Si 1.50 -1.97 7.01; Al 6.66 -1.82 -2.80; Ru 5.29 -1.81 -4.91; Al 0.81 2.42 -7.00; Ru 5.31 2.43 -4.84; Al -2.13 -1.78 -7.06; O -5.47 -3.89 3.90; Si -4.36 4.06 4.98; O 0.55 -0.87 7.70; Al -2.15 2.43 -7.07; O 6.78 0.45 3.83; O -6.83 3.25 2.07; Al 6.94 2.38 -2.77; Si -3.32 -2.14 6.83; Ru -3.65 0.33 -7.03; O -4.81 2.68 5.70; Ru 6.81 -4.02 -0.93; Ru -0.65 -3.90 -7.06; Ru -6.56 -3.89 -2.76; O -4.26 -3.23 6.12; Al -5.09 -3.89 -5.01; Al 3.81 -1.80 -7.04; O 5.03 2.74 5.91; O 7.32 -2.80 2.67; O 0.12 1.65 8.15; O -1.81 3.23 7.47; Al 3.84 2.43 -7.00; Al 6.77 0.32 -4.92; Si 3.99 2.22 7.02; Ru 2.30 -3.91 -7.05; Ru -6.67 -1.81 -4.95; Si 5.54 4.04 5.09; Ru -6.61 2.41 -4.88; O -4.19 -0.94 7.46; Si -7.06 0.00 4.97; Si -6.95 -4.13 3.29; O 5.53 -3.12 6.08; Ru 5.30 0.31 -7.02; Si 0.43 0.24 8.84; O -2.49 -2.78 8.05; Ru -3.64 -3.90 -7.09; O 2.52 -2.51 8.13; O 3.12 3.44 7.63; Al -5.16 -1.79 -7.07; Al -5.13 2.43 -7.01; O 7.01 3.76 4.48; Al 0.83 0.31 -9.17; Si -5.89 2.15 6.80; Al 6.78 -3.92 -4.94; O -6.96 1.19 6.06; Ru -0.68 -1.79 -9.15; O 5.61 -0.83 7.43; Al -2.19 0.33 -9.16; Ru -0.67 2.42 -9.14; O -7.47 -1.39 5.68; Ru 2.33 -1.79 -9.14; Si 6.48 -2.03 6.81; O -5.20 1.34 8.01; O 4.80 1.54 8.23; Ru 5.31 -3.90 -7.05; Ru -6.63 0.33 -7.03; Ru 2.31 2.42 -9.09; Si -4.49 0.06 8.68; Si -1.97 -4.16 8.69; Al 3.85 0.32 -9.14; Al 6.79 -1.79 -7.05; O -0.73 -0.15 9.96; Al 0.82 -3.89 -9.17; O 1.71 0.30 9.85; Ru -3.64 -1.80 -9.15; Al 6.76 2.42 -7.02; Si 3.00 -3.90 8.78; O -3.22 0.61 9.53; Ru -3.68 2.44 -9.16; Al -2.13 -3.91 -9.20; Si 5.38 0.12 8.72; O -0.64 -3.80 9.55; Ru -6.64 -3.92 -7.03; Al -5.12 0.30 -9.18; O -6.63 3.41 7.46; O 4.29 -0.61 9.67; Al 3.80 -3.89 -9.16; Ru 5.32 -1.79 -9.16; Ru 5.30 2.43 -9.13; O -3.03 3.69 9.77; O 1.95 4.07 9.98; O 7.30 -2.73 8.01; Al -5.17 -3.88 -9.17; O -5.39 -0.71 9.83; O 4.31 -3.75 9.72; Al -2.45 -0.14 11.02; Ru -0.72 0.34 -11.28; Al 0.76 -1.75 -11.19; Al 6.77 0.33 -9.17; Al 0.88 2.40 -11.17; Ru -6.65 -1.78 -9.16; Al 0.49 -0.09 11.45; Ru -0.97 -2.18 11.25; Al 3.24 -0.06 11.04; Ru -6.60 2.41 -9.12; Ru 2.38 0.29 -11.26; Al -2.13 -1.80 -11.26; Ru -1.02 2.03 11.44; Al -2.23 2.45 -11.21; Ru 1.92 2.07 11.35; O 6.69 0.41 9.64; Al 0.37 -4.34 10.98; Ru 1.90 -2.27 11.45; O -5.82 -3.65 9.71; Si -7.02 -4.08 8.70; Ru -3.62 0.30 -11.36; Ru -3.83 2.05 11.16; Al 3.88 -1.79 -11.20; Al 3.72 2.48 -11.14; Ru -0.62 -3.94 -11.35; Al 6.81 -3.91 -9.17; Ru 2.28 -3.84 -11.32; Ru -4.11 -2.07 11.32; O 6.85 3.58 9.68; Ru 4.78 -2.14 11.23; Al -2.61 -4.11 11.40; Al -5.16 -1.78 -11.21; Ru -3.68 -3.89 -11.28; Al 3.51 4.04 11.32; Ru 5.29 0.40 -11.41; Al -5.14 2.43 -11.30; Al -5.58 0.24 11.36; Ru 4.92 1.92 11.53; Al 6.55 -0.33 11.29; Ru 5.32 -3.93 -11.29; Ru -6.64 0.31 -11.28; Al -5.51 3.91 11.28; Ru -6.76 -2.21 11.20; Al 6.79 -1.80 -11.31; Al 6.90 2.46 -11.15; Ru -7.32 2.07 11.14; Al 6.39 -4.09 11.27; Ru -6.62 -3.89 -11.33"}, "notes_on_the_results": {"doubts": ["The clean interface is only metastable. ", "In r²SCAN, at the interface, the final single point has forces of up to 0.31 eV/Å, so the form may lie somewhat lower.", "In r²SCAN and RPBE, at the interface, the cell without the guest is magnetic, which may be an artefact."]}, "run_times": ["relaxations with the learned potential PET-MAD, which propose the guest's sites, 4 runs (128 to 234 atoms): 161 to 1,468 s each on 16 vCPUs (AMD EPYC).", "r²SCAN relaxation, 9 runs (128 to 129 atoms): 159 to 689 s each on 8 vCPUs (AMD EPYC).", "r²SCAN single point, with a search for lower electronic states, in the DFT code, 5 runs (128 to 235 atoms): 35 to 285 s each on one H100.", "r²SCAN single point, with a search for lower electronic states, in the DFT code, 6 runs (129 to 235 atoms): 74 to 339 s each on one H200.", "PBEsol stresses of the perfect crystal, for its lattice, in the DFT code (2 atoms): 5 s on 16 vCPUs (AMD EPYC).", "PBEsol single point, with a search for lower electronic states, in the DFT code, 6 runs (128 to 235 atoms): 20 to 142 s each on one H200.", "RPBE stresses of the perfect crystal, for its lattice, in the DFT code (2 atoms): 5 s on 16 vCPUs (AMD EPYC).", "RPBE single point, with a search for lower electronic states, in the DFT code, 4 runs (128 to 235 atoms): 22 to 210 s each on one H100.", "r²SCAN relaxation, 9 runs (234 to 235 atoms): 16 to 58 s each on one H200.", "r²SCAN relaxation, 7 runs (234 to 235 atoms): 351 to 803 s each on 16 vCPUs (AMD EPYC, Intel Xeon).", "r²SCAN relaxation, 6 runs (234 to 235 atoms): 23 to 96 s each on one H100.", "RPBE single point, with a search for lower electronic states, in the DFT code, 4 runs (234 to 235 atoms): 72 to 140 s each on one H200.", "PBEsol single point, with a search for lower electronic states, in the DFT code, 2 runs (234 to 235 atoms): 132 to 137 s each on one H100."]}